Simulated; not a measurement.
{"formula": "Y5Ru2O12", "space_group": "C2/m", "property": "surface energy and band edges", "of": {"face": "(1 0 0)", "termination": "Y, with Y at 0.09 Å and 2 O at 0.39 Å beneath it as cut"}, "method": {"name": "r²SCAN on a slab, with HSE06 for the band edges that are marked so", "program": "dft", "known_error": "Magnets with a gap are untested, and on ten faces of other crystals ionisation energies were on average 0.8 eV too low in r²SCAN and 0.4 eV off in HSE06, and up to 1.7 and 1.1 too low."}, "notes": ["The slab was started in the crystal's magnetic order, and no other was tried at the face.", "The moments are sizes, for each element's outermost atoms, however deep those lie. Each is within a sphere whose radius is about 0.4 of its atom's shortest bond, so a change in that bond at the face changes the value by that alone.", "The cut breaks 18.9 Y–O (2.28 Å) bonds per nm², for the two new faces together.", "The slab's atoms weren't shaken in DFT, so any distortion that orders the orbitals at the face may have been missed. In our tests with a U on six faces whose ions have a choice of orbitals, shaking lowered two surface energies, by 12 and 23%.", "The slab is bare and stoichiometric. A learned potential (PET-OMat) chose its cut and starting positions, from which r²SCAN relaxed it, with its middle held. A reconstruction may have been missed.", "The remaining notes are on the crystal's structure and ground state.", "r²SCAN can choose the wrong magnetic order, or give one to a crystal that really has none."], "caution": "The crystal's structure or ground state is in some doubt; see the notes after the results.", "structure": {"cell": {"a": 12.305, "b": 5.788, "c": 7.322, "beta": 107.5}, "sites": [["Y", "2a", 0, 0, 0], ["Y", "4i", 0.303, 0, 0.1401], ["Y", "4i", 0.3103, 0, 0.6714], ["Ru", "4h", 0, 0.2357, 0.5], ["O", "4i", -0.0001, 0, 0.3069], ["O", "4i", 0.4994, 0, 0.3182], ["O", "8j", 0.1534, 0.2509, 0.0746], ["O", "8j", 0.1637, 0.2581, 0.5825]], "relaxed_in": "r²SCAN", "starting_structure": "a calculated one from the Open Quantum Materials Database", "slab": {"atoms": 114, "thickness_A": 17.6, "surface_cell": {"a": 7.32, "b": 11.58, "gamma": 90.0}}}, "values": {"surface_energy_J_per_m2": 1.66, "ionisation_energy_eV": 3.55, "electron_affinity_eV": 2.29, "ionisation_energy_hse06_eV": 4.22, "electron_affinity_hse06_eV": 1.97, "gap_at_face_eV": 1.26, "tensile_surface_stress_averaged_over_directions_N_per_m": 0.1, "outer_atoms_move_out_from_slab_middle_A": {"Y": -0.31}, "moment_within_spheres_of_topmost_atoms_μB": {"Ru": 1.27}, "their_moment_within_spheres_in_the_crystal_μB": {"Ru": 1.34}}, "ground_state": {"method": "r²SCAN", "program": "dft", "energy_above_hull_meV_per_atom": 0, "magnetic_order": "antiferromagnetic"}, "notes_on_the_results": {"notes": ["The remaining notes are on the crystal's structure and ground state.", "Without a U, the gap in r²SCAN of a compound with moments on an open d shell can be several times too narrow.", "The ground state leaves out spin–orbit coupling, which is strong on Ru, and can change or remove the moments, and with them the order and any gap."]}, "run_times": {"this_property": ["The learned potential PET-OMat, first guess at the structure, which DFT may not use (38 atoms): 14 s on 4 vCPUs (AMD EPYC).", "The learned potential PET-OMat, screening and relaxations of candidate slabs, 4 runs: from 1.7 min (at most 96 atoms, 1 face) to 16 min (at most 200 atoms, 8 faces) on 16 vCPUs (AMD EPYC), summing to 27 min.", "r²SCAN relaxation in a fixed cell, 7 runs (spin-polarised, cell with vacuum): from 71 s (76 atoms, 6 k-points, 5 steps) to 9.2 min (114 atoms, 24 k-points, 6 steps) on 16 vCPUs (AMD EPYC), summing to 26 min.", "r²SCAN single point, 14 runs (spin-polarised): from 16 s (38 atoms, 24 k-points) to 10 min (114 atoms, 48 k-points, cell with vacuum) on 16 vCPUs (AMD EPYC), summing to 37 min.", "r²SCAN single point (114 atoms, 48 k-points, spin-polarised, cell with vacuum): 29 min on 32 vCPUs (AMD EPYC).", "r²SCAN single point with band energies, 3 runs (spin-polarised): from 15 s (38 atoms, 18 k-points, bands at 1 k-point) to 7.7 min (114 atoms, 15 k-points, bands at 17 k-points, cell with vacuum) on 16 vCPUs (AMD EPYC), summing to 11 min.", "HSE06 single point with band energies (38 atoms, 18 k-points, bands at 5 k-points, spin-polarised): 87 s on 32 vCPUs (AMD EPYC).", "HSE06 single point, 2 runs (76 atoms, spin-polarised, cell with vacuum): 61 min (6 k-points) and 70 min (4 k-points) on 32 vCPUs (AMD EPYC).", "HSE06 single point, unfinished (76 atoms, 6 k-points, spin-polarised, cell with vacuum): 5.0 h on 32 vCPUs (AMD EPYC).", "Together these used 273 vCPU-hours.", "These runs were for 4 cuts of its faces together."]}}